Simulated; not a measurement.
{"subject": "A step of wet etching: the Si–H bond of Si(OH)₃–H, attacked in water by H₃O⁺ (hydrolysis), with 3 further water molecules", "context": "The molecule can be a dissolved product of etching. The etchant is met in acid baths. Clusters and etchants are crossed systematically, so this needn't be a workable etch, and one step's rate isn't a film's etch rate.", "cluster_smiles": "O[Si:1](O)(O)[H:2]", "etchant_smiles": "[OH3+:3]", "numbered_atoms": "1 is the centre, 2 leaves it, and 3 or an atom like it attacks. Protons on N, O, S and halogens are free to move, so the names are of the starting forms.", "total_charge": 1, "method": {"search": "A learned potential (OrbMol-v2), with a correction for the solvent that we fitted to DFT, searched at random for the complexes, intermediates and saddles, with protons passing directly or by way of the other molecules. It kept only paths on which the named etchant breaks the named bond, though a water may bind the centre too, and which leave the cluster's other bonds whole. So an attack by another of the molecules, on another bond or on a capping group may be faster. Most of that search ran on a quicker network that we taught to copy the potential, which then refined the lowest. All structures are closed shells, so no path by way of radicals, or of the solid's own electrons and holes, was searched.", "structures_and_vibrations": "B3LYP-D4 in PySCF, in a C-PCM continuum of water with SMD's radii (but at least 2 Å for metals), then converged the lowest candidates, followed each saddle downhill to both its ends by relaxations in short steps, and gave the vibrations, by differences of its forces. Its basis is def2-SVP on H to F, and def2-TZVP on heavier atoms without the main groups' f functions, with diffuse functions on N, chalcogens and halogens. Every structure, vibration and energy here is from DFT or beyond. ", "energies": "Final energies are single points by PySCF, in the def2-TZVPD basis with density fitting, in SMD's continuum of water at 25 °C, with SMD18's radii for Br and I and at least 2 Å for each metal. Elements past Kr have def2's scalar-relativistic core potentials, and there is no other relativity, no spin–orbit coupling and no counterpoise correction. The second continuum is C-PCM, with 1.2 times the van der Waals radii (1.32 Å for H, and at least 2.4 Å for metals) and no surface tensions. The values in a vacuum are on the same structures. There most ions with two or more negative charges don't bind their last electrons, which only the basis holds in. CCSD(T) is a composite estimate of its basis limit in a vacuum, with ωB97M-V's solvation energy added: Hartree–Fock in quadruple zeta, MP2's correlation extrapolated from triple and quadruple zeta (both by PySCF), and Psi4's DLPNO-CCSD(T) less its local MP2 in triple zeta, with its normal cut-offs, but for a tight one on pairs and looser ones on triples. The bases are jun-cc-pV(n+d)Z for H, B to F and Al to Cl, cc-pwCVnZ for the d block, and aug-cc-pwCVnZ less its highest diffuse shell for the heavier p block, with core potentials from Cu on. The d block's outer cores and the heavier p block's d shells are correlated, and other cores are frozen. On 14 small reactions of ours, the local approximation was 0.014 eV (0.6% of their mean size) from canonical CCSD(T) on average, and at most 0.04 eV (3%), and bound every complex a little too weakly.", "charges_and_bond_orders": "Charges, Wiberg's bond orders (both in intrinsic atomic orbitals) and frontier levels are ωB97M-V's in SMD. Atoms are numbered by their lines in that point's own structure, and angles are in degrees.", "free_energies": "A free energy adds to each method's energy the zero-point and thermal terms of a rigid rotor and harmonic oscillator, with Grimme's free-rotor entropy for soft modes, at 1 mol/L. Each state is the lowest arrangement that was found for it, with no symmetry number or entropy of conformers, so values are for one bond. Changes of conformer and of hydrogen bonds, the moves of protons away from an intermediate's centre or within the reactants' and products' complexes, and a metal's uptake of water are all taken to be fast.", "barriers_and_rates": "The barrier is the largest rise in free energy along the path, from the separate reactants, their complex, or any intermediate that is reached before that rise's top. B3LYP-D4, with estimated thermal terms, judges which minima off the path are so reached. But where such a minimum seemed deep enough to raise the barrier, and its way in lay within about 30 kJ/mol of that top, ωB97M-V at 25 °C settles it for all methods. Every method's barrier is along the path that is lowest by ωB97M-V, which needn't be its own lowest. Rates are Eyring's, with no tunnelling or recrossing. The continuum is that of pure water at 25 °C at every temperature, which is a rough stand-in for a hot or concentrated bath, and its own entropy is counted in the energy. Bringing molecules together costs a gas's entropy here, so a barrier from the separate reactants probably grows too fast with temperature, by roughly 15 kJ/mol in 100 K, and these rates give no reliable activation energy."}, "known_errors": "These calculations missed their check against measurements, in every method. On 31 measured rates of molecules in water, ωB97M-V's barriers are 13 kJ/mol (17%) off on average, which is over a hundredfold in rate. It orders 49 of 53 clearly different pairs of molecules' rates rightly, but its differences are about as far off as the measured ones are large. Against 19 etch rates of Si, Ge and their compounds, each taken as one site's barrier, it's 27 kJ/mol (30%) off, and orders only 16 of 21 clear pairs rightly, so it doesn't predict selectivities. Its 22 activation energies are 30 kJ/mol (51%) too low on average. No molecule tested an oxidation, fluoride's attack on Si, or any bond of Si or Ge but Si–O, and nothing tested HfO₂, ZrO₂, a low-k film or any III–V compound but AlN. For Si–Si and Si–H bonds, ωB97M-V's barriers are 4 kJ/mol (5%) off on average against five etch rates of silicon, in baths with no oxidant. H₃O⁺ has to stay beside the bond, and one of its own few waters attacks, so its barrier is probably higher than in a bath. Water's own path also runs in such a bath, so a barrier above water's doesn't mean that this etchant slows the step. In our own tests, three new searches in place of the one, with an earlier and less thorough way of following them up, moved 102 barriers by 4 kJ/mol (6%) on average, 13 of them by over 10, and by at most 26. Converging and vibrating the structures again in a triple-zeta basis on every atom moved 21 smaller cases' barriers by 1.2 kJ/mol (1.4%) on average, and by at most 4. The forces leave out the grid's response. Adding it, on a finer grid, moved 34 structures' free energies by 0.3 kJ/mol on average (0.4% of a typical barrier), and by at most 3.", "separate_reactants": {"about": "The zero of every level is the cluster alone at 1 mol/L, and the etchant together with its waters at 1 mol/L, each in the continuum.", "cluster": {"centre": "Si2", "centre's_charge": 1.71, "centre's_neighbours": [{"atoms": "Si2–H6", "group": "H, which leaves", "length_ang": 1.467, "bond_order": 0.85, "charge": -0.22}, {"atoms": "Si2–O1", "group": "OH", "length_ang": 1.639, "bond_order": 0.76, "charge": -0.92, "hydrogen_bonds_accepted": 0, "angle_from_the_leaving_atom": 106}, {"atoms": "Si2–O3", "group": "OH", "length_ang": 1.643, "bond_order": 0.76, "charge": -0.92, "hydrogen_bonds_accepted": 0, "angle_from_the_leaving_atom": 105}, {"atoms": "Si2–O4", "group": "OH", "length_ang": 1.646, "bond_order": 0.74, "charge": -0.92, "hydrogen_bonds_accepted": 0, "angle_from_the_leaving_atom": 114}], "highest_filled_eV": -11.606, "lowest_empty_eV": 0.813}, "etchant_with_its_waters": {"molecules": "H₃O⁺ + 3 H₂O", "highest_filled_eV": -12.24, "imaginary_modes_counted_as_real_per_cm": ["30i"]}}, "mechanism": "associative: the centre takes a new group, and the bond breaks afterwards", "lowest_path_found": [{"point": "the reactants' complex", "molecules": "SiH₄O₃ + H₃O⁺ + 3 H₂O", "energy_without_thermal_terms_by_ωB97M-V_kJ_per_mol": -39.6, "centre": "Si2", "centre's_charge": 1.71, "centre's_neighbours": [{"atoms": "Si2–H5", "group": "H, which leaves", "length_ang": 1.47, "bond_order": 0.85, "charge": -0.21}, {"atoms": "Si2–O1", "group": "OH", "length_ang": 1.621, "bond_order": 0.81, "charge": -0.92, "hydrogen_bonds_accepted": 0, "angle_from_the_leaving_atom": 108}, {"atoms": "Si2–O3", "group": "OH", "length_ang": 1.654, "bond_order": 0.71, "charge": -0.89, "hydrogen_bonds_accepted": 1, "angle_from_the_leaving_atom": 111}, {"atoms": "Si2–O4", "group": "OH", "length_ang": 1.65, "bond_order": 0.71, "charge": -0.89, "hydrogen_bonds_accepted": 1, "angle_from_the_leaving_atom": 111}]}, {"point": "saddle 1", "what": "Between the two ends of its descents, Si2–O7 forms and H10 moves from O9 to O1.", "unstable_mode_per_cm": "413i", "that_mode_mostly_changes": ["O9–H10", "O1–H10"], "free_energy_at_25_C_kJ_per_mol": {"ωB97M-V": 61.4, "PBE0-D3(BJ)": 61.6, "r²SCAN-D4": 55.7, "LC-ωPBE-D3(BJ)": 66.2, "CCSD(T)": 65.2, "ωB97M-V in C-PCM": 62.5}, "energy_without_thermal_terms_by_ωB97M-V_kJ_per_mol": 7.0, "note": "By ωB97M-V, with the thermal terms, it lies under a neighbouring minimum, and so is no barrier from that side.", "centre": "Si2", "centre's_charge": 1.68, "centre's_neighbours": [{"atoms": "Si2–H5", "group": "H, which leaves", "length_ang": 1.461, "bond_order": 0.85, "charge": -0.2}, {"atoms": "Si2–O1", "group": "OH₂", "length_ang": 1.719, "bond_order": 0.59, "charge": -0.77, "hydrogen_bonds_accepted": 0, "angle_from_the_leaving_atom": 105}, {"atoms": "Si2–O3", "group": "OH", "length_ang": 1.635, "bond_order": 0.77, "charge": -0.91, "hydrogen_bonds_accepted": 0, "angle_from_the_leaving_atom": 116}, {"atoms": "Si2–O4", "group": "OH", "length_ang": 1.63, "bond_order": 0.79, "charge": -0.93, "hydrogen_bonds_accepted": 0, "angle_from_the_leaving_atom": 113}, {"atoms": "Si2–O7", "group": "OH₂", "length_ang": 2.696, "bond_order": 0.1, "charge": -0.77, "hydrogen_bonds_accepted": 0, "angle_from_the_leaving_atom": 73}], "other_changing_bonds": [{"atoms": "O1–H10", "length_ang": 1.155, "bond_order": 0.47}, {"atoms": "O9–H10", "length_ang": 1.278, "bond_order": 0.35}]}, {"point": "intermediate 1", "what": "an adduct", "molecules": "SiH₇O₄⁺ + 3 H₂O", "free_energy_at_25_C_kJ_per_mol": {"ωB97M-V": 62.7, "PBE0-D3(BJ)": 66.3, "r²SCAN-D4": 61.9, "LC-ωPBE-D3(BJ)": 68.7, "CCSD(T)": 65.3, "ωB97M-V in C-PCM": 62.2}, "energy_without_thermal_terms_by_ωB97M-V_kJ_per_mol": -8.3, "centre": "Si2", "centre's_charge": 1.66, "centre's_neighbours": [{"atoms": "Si2–H5", "group": "H, which leaves", "length_ang": 1.464, "bond_order": 0.83, "charge": -0.22}, {"atoms": "Si2–O1", "group": "OH₂", "length_ang": 1.813, "bond_order": 0.48, "charge": -0.71, "hydrogen_bonds_accepted": 0, "angle_from_the_leaving_atom": 93}, {"atoms": "Si2–O3", "group": "OH", "length_ang": 1.645, "bond_order": 0.75, "charge": -0.91, "hydrogen_bonds_accepted": 0, "angle_from_the_leaving_atom": 120}, {"atoms": "Si2–O4", "group": "OH", "length_ang": 1.637, "bond_order": 0.78, "charge": -0.93, "hydrogen_bonds_accepted": 0, "angle_from_the_leaving_atom": 119}, {"atoms": "Si2–O7", "group": "OH₂", "length_ang": 2.085, "bond_order": 0.29, "charge": -0.69, "hydrogen_bonds_accepted": 0, "angle_from_the_leaving_atom": 86}]}, {"point": "saddle 2", "what": "Between the two ends of its descents, H20 moves from O8 to O9.", "unstable_mode_per_cm": "485i", "that_mode_mostly_changes": ["O8–H20", "O9–H20"], "free_energy_at_25_C_kJ_per_mol": {"ωB97M-V": 65.3, "PBE0-D3(BJ)": 62.3, "r²SCAN-D4": 57.3, "LC-ωPBE-D3(BJ)": 65.2, "CCSD(T)": 70.1, "ωB97M-V in C-PCM": 65.1}, "energy_without_thermal_terms_by_ωB97M-V_kJ_per_mol": 2.4, "note": "By ωB97M-V, with the thermal terms, it lies under a neighbouring minimum, and so is no barrier from that side.", "centre": "Si2", "centre's_charge": 1.65, "centre's_neighbours": [{"atoms": "Si2–H5", "group": "H, which leaves", "length_ang": 1.469, "bond_order": 0.83, "charge": -0.23}, {"atoms": "Si2–O1", "group": "OH₂", "length_ang": 1.977, "bond_order": 0.36, "charge": -0.7, "hydrogen_bonds_accepted": 0, "angle_from_the_leaving_atom": 84}, {"atoms": "Si2–O3", "group": "OH", "length_ang": 1.655, "bond_order": 0.73, "charge": -0.91, "hydrogen_bonds_accepted": 0, "angle_from_the_leaving_atom": 124}, {"atoms": "Si2–O4", "group": "OH", "length_ang": 1.672, "bond_order": 0.7, "charge": -0.88, "hydrogen_bonds_accepted": 1, "angle_from_the_leaving_atom": 118}, {"atoms": "Si2–O8", "group": "OH", "length_ang": 1.784, "bond_order": 0.52, "charge": -0.79, "hydrogen_bonds_accepted": 1, "angle_from_the_leaving_atom": 93}], "other_changing_bonds": [{"atoms": "O8–H20", "length_ang": 1.243, "bond_order": 0.39}, {"atoms": "O9–H20", "length_ang": 1.175, "bond_order": 0.45}], "other_imaginary_modes_counted_as_real_per_cm": ["109i"]}, {"point": "intermediate 2", "what": "an adduct", "molecules": "SiH₆O₄ + H₃O⁺ + 2 H₂O", "free_energy_at_25_C_kJ_per_mol": {"ωB97M-V": 65.6, "PBE0-D3(BJ)": 63.2, "r²SCAN-D4": 58.7, "LC-ωPBE-D3(BJ)": 66.6, "CCSD(T)": 69.9, "ωB97M-V in C-PCM": 66.5}, "energy_without_thermal_terms_by_ωB97M-V_kJ_per_mol": 2.7, "centre": "Si2", "centre's_charge": 1.65, "centre's_neighbours": [{"atoms": "Si2–H5", "group": "H, which leaves", "length_ang": 1.47, "bond_order": 0.83, "charge": -0.23}, {"atoms": "Si2–O1", "group": "OH₂", "length_ang": 2.041, "bond_order": 0.32, "charge": -0.71, "hydrogen_bonds_accepted": 0, "angle_from_the_leaving_atom": 82}, {"atoms": "Si2–O3", "group": "OH", "length_ang": 1.658, "bond_order": 0.73, "charge": -0.92, "hydrogen_bonds_accepted": 0, "angle_from_the_leaving_atom": 123}, {"atoms": "Si2–O4", "group": "OH", "length_ang": 1.675, "bond_order": 0.69, "charge": -0.88, "hydrogen_bonds_accepted": 1, "angle_from_the_leaving_atom": 118}, {"atoms": "Si2–O8", "group": "OH", "length_ang": 1.747, "bond_order": 0.57, "charge": -0.84, "hydrogen_bonds_accepted": 1, "angle_from_the_leaving_atom": 96}], "imaginary_modes_counted_as_real_per_cm": ["5i"]}, {"point": "saddle 3", "what": "Between the two ends of its descents, Si2–H5 breaks, H13 moves from O3 to O9 and H14 moves from O6 to H5.", "unstable_mode_per_cm": "659i", "that_mode_mostly_changes": ["O6–H14", "H5–H14"], "free_energy_at_25_C_kJ_per_mol": {"ωB97M-V": 121.0, "PBE0-D3(BJ)": 113.9, "r²SCAN-D4": 99.6, "LC-ωPBE-D3(BJ)": 122.7, "CCSD(T)": 127.7, "ωB97M-V in C-PCM": 123.6}, "energy_without_thermal_terms_by_ωB97M-V_kJ_per_mol": 63.3, "centre": "Si2", "centre's_charge": 1.82, "centre's_neighbours": [{"atoms": "Si2–H5", "group": "H₂, which leaves", "length_ang": 1.715, "bond_order": 0.35, "charge": -0.24}, {"atoms": "Si2–O1", "group": "OH", "length_ang": 1.651, "bond_order": 0.73, "charge": -0.91, "hydrogen_bonds_accepted": 0, "angle_from_the_leaving_atom": 86}, {"atoms": "Si2–O3", "group": "OH₂", "length_ang": 1.82, "bond_order": 0.45, "charge": -0.69, "hydrogen_bonds_accepted": 0, "angle_from_the_leaving_atom": 175}, {"atoms": "Si2–O4", "group": "OH", "length_ang": 1.636, "bond_order": 0.76, "charge": -0.92, "hydrogen_bonds_accepted": 0, "angle_from_the_leaving_atom": 93}, {"atoms": "Si2–O7", "group": "OH", "length_ang": 1.652, "bond_order": 0.73, "charge": -0.92, "hydrogen_bonds_accepted": 0, "angle_from_the_leaving_atom": 90}], "other_changing_bonds": [{"atoms": "O3–H13", "length_ang": 1.034, "bond_order": 0.63}, {"atoms": "H5–H14", "length_ang": 0.948, "bond_order": 0.45}, {"atoms": "O6–H14", "length_ang": 1.299, "bond_order": 0.35}, {"atoms": "O9–H13", "length_ang": 1.505, "bond_order": 0.2}]}, {"point": "the products' complex", "molecules": "SiH₄O₄ + H₃O⁺ + H₂ + 2 H₂O", "energy_without_thermal_terms_by_ωB97M-V_kJ_per_mol": -89.1, "centre": "Si2", "centre's_charge": 1.97, "centre's_neighbours": [{"atoms": "Si2–H5", "group": "H₂, which leaves", "length_ang": 3.999, "bond_order": 0, "charge": 0.01}, {"atoms": "Si2–O1", "group": "OH", "length_ang": 1.65, "bond_order": 0.7, "charge": -0.88, "hydrogen_bonds_accepted": 1}, {"atoms": "Si2–O3", "group": "OH", "length_ang": 1.626, "bond_order": 0.78, "charge": -0.91, "hydrogen_bonds_accepted": 0}, {"atoms": "Si2–O4", "group": "OH", "length_ang": 1.643, "bond_order": 0.72, "charge": -0.89, "hydrogen_bonds_accepted": 1}, {"atoms": "Si2–O7", "group": "OH", "length_ang": 1.621, "bond_order": 0.78, "charge": -0.93, "hydrogen_bonds_accepted": 0}], "imaginary_modes_counted_as_real_per_cm": ["106i", "60i"]}], "barrier": {"range_over_the_methods_kJ_per_mol": 28.1, "that_range_as_percent_of_ωB97M-V's_barrier": 23, "by_ωB97M-V_it_runs": "from the separate reactants to saddle 3", "its_parts_by_ωB97M-V_kJ_per_mol": {"energy_in_a_vacuum": 37.0, "the_continuum": 26.3, "zero_point_energy": 3.9, "thermal_enthalpy": -3.8, "minus_T_times_entropy": 57.6}, "the_same_rise_by_the_structures'_B3LYP-D4_kJ_per_mol": 129.4}, "rates": [{"celsius": 25, "barrier_by_ωB97M-V_kJ_per_mol": 121.0, "log10_of_the_rate_per_second_with_1_mol_per_L_of_etchant": {"ωB97M-V": -8.4, "PBE0-D3(BJ)": -7.2, "r²SCAN-D4": -4.7, "LC-ωPBE-D3(BJ)": -8.7, "CCSD(T)": -9.6, "ωB97M-V in C-PCM": -8.9}, "log10_of_the_dilute_rate_constant_from_the_separate_reactants_by_ωB97M-V_L_per_mol_s": -8.4}, {"celsius": 80, "barrier_by_ωB97M-V_kJ_per_mol": 131.5, "log10_of_the_rate_per_second_with_1_mol_per_L_of_etchant": {"ωB97M-V": -6.6, "PBE0-D3(BJ)": -5.5, "r²SCAN-D4": -3.4, "LC-ωPBE-D3(BJ)": -6.8, "CCSD(T)": -7.6, "ωB97M-V in C-PCM": -7.0}}, {"celsius": 160, "barrier_by_ωB97M-V_kJ_per_mol": 146.8, "log10_of_the_rate_per_second_with_1_mol_per_L_of_etchant": {"ωB97M-V": -4.7, "PBE0-D3(BJ)": -3.9, "r²SCAN-D4": -2.2, "LC-ωPBE-D3(BJ)": -4.9, "CCSD(T)": -5.5, "ωB97M-V in C-PCM": -5.1}}], "net_reaction": {"about": "That bond's reaction with the neutral reagent, between separate molecules in the continuum with no explicit water, each at 1 mol/L but for water, which is pure. Against eight measured equilibria, ωB97M-V's net reactions are 28 kJ/mol (109%) too favourable for the four in which HF replaces a borate's OH, and 6 (47%) off on average for the rest.", "smiles": "O + O[SiH](O)O >> O[Si](O)(O)O + [H][H]", "free_energy_at_25_C_kJ_per_mol": {"ωB97M-V": -88.4, "PBE0-D3(BJ)": -81.8, "r²SCAN-D4": -95.5, "LC-ωPBE-D3(BJ)": -84.6, "CCSD(T)": -87.6, "ωB97M-V in C-PCM": -95.7}, "energy_without_thermal_terms_by_ωB97M-V_kJ_per_mol": -77.0}, "other_saddles_or_held_points": {"about": "These are the structures' own B3LYP-D4 energies, with no thermal terms, above the reactants' complex. None is on the paths above.", "list": [{"between": ["the products' complex", "intermediate 1"], "is_a_saddle": true, "energy_kJ_per_mol": 130.7, "changing_bonds_ang": ["Si–H 1.66", "O–H 1.04", "H–H 0.99", "O–H 1.23", "O–H 1.49"]}, {"between": ["the reactants' complex", "the products' complex"], "is_a_saddle": true, "energy_kJ_per_mol": 130.8, "changing_bonds_ang": ["Si–H 1.72", "H–H 0.91", "O–H 1.38", "O–H 1.46", "O–H 1.05"]}]}, "starts_in_the_search": 8661, "doubts": ["Some of these results are doubtful; see the notes after them."], "series": ["Si–H, with OH or SiH₃ on the centre, in which what changes is the number of SiH₃ groups on the centre", "Si–H, with OH or GeH₃ on the centre, in which what changes is the number of GeH₃ groups on the centre", "Si–H, with H or OH on the centre, in which what changes is the number of OH groups on the centre", "Si–H, with OH or F on the centre, in which what changes is the number of F groups on the centre", "Si(OH)₃–H with each etchant"], "structures_ang": {"the separate cluster": ["O 0.189 -1.413 -0.868", "Si 0.120 0.157 -0.403", "O 1.232 0.567 0.734", "O -1.411 0.406 0.147", "H -0.138 -2.109 -0.278", "H 0.459 0.957 -1.584", "H 1.162 0.207 1.633", "H -1.613 1.229 0.619"], "the reactants' complex": ["O -2.202 0.057 0.284", "Si -1.591 -1.415 -0.014", "O -0.445 -1.886 1.082", "O -0.805 -1.369 -1.465", "H -2.712 -2.366 -0.041", "O 0.521 0.884 -2.332", "O -0.689 2.131 1.237", "O 2.085 -0.794 1.029", "O 1.498 1.440 -0.048", "H -1.649 0.806 0.618", "H -0.713 -2.075 1.996", "H -0.385 -2.177 -1.801", "H 0.038 0.046 -2.137", "H -0.617 2.132 2.206", "H 1.180 0.659 -3.007", "H -1.038 3.008 1.003", "H 1.776 0.535 0.372", "H 1.224 -1.274 1.055", "H 2.675 -1.341 0.488", "H 1.150 1.236 -1.001", "H 0.700 1.764 0.477"], "saddle 1": ["O 0.386 -1.136 -0.488", "Si -0.102 0.324 -1.251", "O -1.509 -0.214 -1.889", "O -0.224 1.421 -0.051", "H 0.968 0.626 -2.199", "O 2.382 -0.899 1.176", "O -0.883 2.505 -2.632", "O 0.031 0.140 2.390", "O -1.052 -2.043 1.238", "H -0.351 -1.625 0.255", "H -2.024 0.442 -2.385", "H -0.202 1.084 0.878", "H 2.801 -1.729 1.460", "H 3.116 -0.312 0.931", "H 1.247 -1.087 0.046", "H -1.667 2.989 -2.328", "H -0.996 2.437 -3.593", "H 0.004 0.564 3.261", "H 0.957 -0.152 2.252", "H -0.879 -1.321 1.897", "H -2.002 -2.015 1.033"], "intermediate 1": ["O 0.212 -1.092 -0.546", "Si -0.339 0.435 -1.354", "O 1.115 0.596 -2.106", "O -0.670 1.320 -0.017", "H -1.443 -0.232 -2.047", "O 2.226 -0.873 1.123", "O -0.941 2.158 -2.361", "O -0.104 0.099 2.371", "O -1.391 -2.052 1.214", "H -0.479 -1.546 0.063", "H 1.273 1.416 -2.597", "H -0.490 0.926 0.872", "H 2.674 -1.699 1.370", "H 2.936 -0.257 0.878", "H 1.057 -1.038 0.007", "H -1.610 2.686 -1.892", "H -1.270 2.048 -3.271", "H -0.081 0.580 3.213", "H 0.814 -0.198 2.195", "H -1.153 -1.343 1.854", "H -2.337 -1.935 1.032"], "saddle 2": ["O 0.486 -2.324 0.701", "Si 1.100 -0.468 0.410", "O 0.157 -0.126 1.726", "O 0.349 -0.437 -1.083", "H 2.445 -1.053 0.499", "O -2.092 -2.773 0.718", "O -1.215 1.724 -1.822", "O 1.719 1.199 0.265", "O 0.314 3.095 -0.258", "H 0.905 -3.007 0.151", "H 0.187 0.790 2.040", "H -0.104 -1.248 -1.359", "H -2.382 -3.314 1.471", "H -2.580 -1.939 0.809", "H -0.508 -2.516 0.722", "H -0.694 0.899 -1.674", "H -1.116 1.930 -2.765", "H 2.556 1.298 -0.217", "H -0.368 2.681 -0.893", "H 1.009 2.192 0.029", "H -0.168 3.396 0.531"], "intermediate 2": ["O -0.139 -2.099 1.103", "Si 0.497 -0.191 0.757", "O -0.500 0.157 2.034", "O -0.222 -0.259 -0.754", "H 1.813 -0.827 0.913", "O 0.903 -3.946 -0.474", "O -1.677 1.856 -1.700", "O 1.096 1.440 0.579", "O -0.360 3.319 -0.139", "H 0.247 -2.812 0.509", "H -0.489 1.082 2.321", "H -0.662 -1.089 -0.991", "H 1.657 -4.399 -0.064", "H 1.265 -3.548 -1.282", "H -1.094 -2.265 1.175", "H -1.179 1.031 -1.467", "H -1.498 2.019 -2.639", "H 1.946 1.525 0.118", "H -0.978 2.819 -0.821", "H 0.286 2.550 0.225", "H -0.910 3.638 0.598"], "saddle 3": ["O 1.188 -2.313 -0.628", "Si 0.389 -0.868 -0.642", "O 1.546 -0.268 -1.912", "O 0.840 0.365 0.333", "H -0.627 -1.566 0.550", "O -2.219 -0.612 1.815", "O -0.912 -0.677 -1.644", "O -0.475 1.192 2.655", "O 1.456 2.156 -2.661", "H 0.820 -3.012 -0.067", "H 1.688 -0.823 -2.697", "H 0.543 2.480 -2.726", "H 1.499 0.721 -2.210", "H -1.317 -1.167 1.063", "H -2.464 -1.260 2.499", "H 0.362 0.574 1.164", "H -1.774 -0.946 -1.293", "H -0.721 2.132 2.643", "H -1.680 0.098 2.271", "H -0.029 1.051 3.506", "H 1.887 2.745 -2.019"], "the products' complex": ["O 1.070 -0.861 0.177", "Si 0.800 0.276 1.343", "O 2.015 0.428 2.414", "O 0.693 1.698 0.525", "H 3.432 -0.436 -1.582", "O -0.764 1.578 -1.887", "O -0.562 -0.151 2.110", "O -1.029 -0.902 -1.502", "O -2.685 -0.971 0.505", "H 1.905 -0.836 -0.323", "H 2.159 -0.257 3.084", "H 0.582 2.525 1.021", "H -0.969 0.111 -1.764", "H -0.203 1.783 -1.104", "H -0.233 1.817 -2.663", "H -1.353 -0.433 1.592", "H 3.616 -1.140 -1.353", "H -1.776 -0.979 -0.818", "H -0.193 -1.062 -0.974", "H -3.069 -1.833 0.737", "H -3.437 -0.355 0.464"]}, "notes_on_the_results": {"doubts": ["For saddle 2: a further imaginary mode of 109i cm⁻¹ remained, though it was pushed along that mode and relaxed again.", "For the products' complex: a further imaginary mode of 106i cm⁻¹ remained, though it was pushed along that mode and relaxed again."]}, "run_times": ["search by a learned potential (OrbMol-v2) plus a model of solvation, 2 runs (13 to 21 atoms): 310 to 1,145 s each on 16 vCPUs (AMD EPYC).", "convergence of saddles, with the descents to their ends, by B3LYP-D4 in C-PCM water, in PySCF, 7 runs (21 atoms): 150 to 819 s each on 8 vCPUs (AMD EPYC, Intel Xeon).", "relaxation of the lowest candidates by B3LYP-D4 in C-PCM water, in PySCF, 5 runs (21 atoms): 219 to 382 s each on 8 vCPUs (AMD EPYC, Intel Xeon).", "vibrations by B3LYP-D4 in C-PCM water, in PySCF, 7 runs (21 atoms): 249 to 419 s each on 16 vCPUs (AMD EPYC, Intel Xeon).", "def2-TZVPD single points in PySCF, in four functionals in SMD water, and in ωB97M-V also in C-PCM and a vacuum, 14 runs (2 to 21 atoms): 5 to 491 s each on 4 vCPUs (AMD EPYC, Intel Xeon).", "search by a learned potential (OrbMol-v2) plus a model of solvation, 4 runs (2 to 9 atoms): 10 to 208 s each on 4 vCPUs (AMD EPYC).", "relaxation of the lowest candidates by B3LYP-D4 in C-PCM water, in PySCF, 5 runs (2 to 13 atoms): 12 to 107 s each on 4 vCPUs (AMD EPYC).", "vibrations by B3LYP-D4 in C-PCM water, in PySCF, 5 runs (2 to 13 atoms): 4 to 149 s each on 4 vCPUs (AMD EPYC, Intel Xeon)."]}